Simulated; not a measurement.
{"material": "amorphous B₆₉H₂₁N₁₀ at 1.824 g/cm³", "nominal_atomic_percent": {"B": 69.0, "H": 21.0, "N": 10.0}, "how_its_cells_were_made": "Learned potentials (NEPs) cooled 6 melts of about 118 atoms (starting temperature 2500 to 3300 K) at 5.4 to 24 K/ps, at the stated density. Of several coolings of each, the amorphous one of lowest energy was annealed by the learned potential PET-MAD. The amorphous ones were 6 from NEP89. VASP, in r²SCAN+rVV10 without spin, then relaxed each glass's atoms at 0 K. Springs hindered gas molecules from forming while it was hot. The density is an input. So fast a quench leaves far more dangling bonds than a real film has, and the composition may really crystallise or unmix.", "caution": "Some of these results are doubtful; see the notes after them.", "cells": 6, "density": {"method": "It's an input.", "g_per_cm3": 1.82}, "pressure": {"method": "The static pressure at that density, in r²SCAN+rVV10 by our DFT code.", "known_error": "It was within 1.5 GPa of VASP's in 19 films. It depends on the quench, and isn't a prediction of a deposited film's stress.", "gpa": -2.3}, "thermal_conductivity": {"method": "Calculated by the harmonic theory of Allen and Feldman, in r²SCAN+rVV10 without spin, by our plane-wave PAW DFT code. That relaxed each cell's atoms again at its volume, to 0.003 eV/Å, and found its force constants by perturbation theory, at 500 eV and the k-point (¼, ¼, ¼). They were interpolated to 4×4×4 wavevectors, with the long-ranged forces of the Born charges. Those forces are left out in cells 3 and 5, and the levels there are smeared by 0.05 eV. A mode's diffusivity sums its couplings to the others by the heat flux, and we gave that sum's delta function a Gaussian's standard deviation of 2 to 2.1 meV, which is four spacings of the lower half of the modes. The modes have Bose–Einstein statistics, and the structure is frozen at every temperature. Anharmonicity, the long free paths of sound waves, any electrons' heat and a film's interfaces are left out.", "known_error": "It failed its check, and can read far too low. For 17 films of silicon nitride, silicon and carbon at room temperature, it gave a median 0.7 of the measured value, and 0.4 to 1.0 for eight in ten. It told them apart no better than one constant does. Hydrogenated silicon came out at a third of the measured value, and a bulk diamond-like carbon at under a tenth. Three carbon films read 0.8 to 1.5 at room temperature, and 0.4 to 0.9 at 100 K.", "numerical_tests": "In tests on ten networks' cells, more k-points moved the value at 300 K by 1% or less, and the Born charges' forces by up to 3%. Twice the atoms raised silicon's by 11%. VASP's force constants, with our own sum, agreed within about 1% in one cell.", "cautions": ["Some of these results are doubtful; see the notes after them."], "at_300_k_w_per_m_k": 0.931, "its_standard_error_over_the_cells": 0.02, "by_cell_at_300_k_w_per_m_k": {"1": 0.961, "2": 0.938, "3": 0.964, "4": 0.863, "5": 0.943, "6": 0.917}, "thermal_diffusivity_at_300_k_mm2_per_s": 0.435, "by_temperature_w_per_m_k": {"100 K": 0.325, "150 K": 0.516, "200 K": 0.683, "250 K": 0.821, "300 K": 0.931, "400 K": 1.08, "500 K": 1.18, "600 K": 1.24}, "notes_on_the_results": {"cautions": ["In every cell, halving or doubling the Gaussian changes the value at 100 K by 17 to 26%.", "Cell 3: Its response to a field was very uneven, or off by over 10% by the program's estimate, so it was run again without the field.", "Cell 5: Its response to a field was very uneven, or off by over 10% by the program's estimate, so it was run again without the field."]}}, "minimum_thermal_conductivity": {"method": "Cahill and Pohl's formula, for comparison, with the speeds of sound from Voigt's averages of VASP's r²SCAN+rVV10 elastic constants. For those a learned potential proposed how the ions follow a strain.", "known_error": "For 17 films, the value at 300 K was a median 0.75 of the measured one, and 0.55 to 1.5 for eight in ten. It told them apart no better than one constant does.", "longitudinal_and_transverse_speeds_km_per_s": [9.89, 6.13], "at_300_k_w_per_m_k": 1.8, "at_high_temperature_w_per_m_k": 3.0}, "thermodynamics": {"method": "Our harmonic sums over the same r²SCAN+rVV10 modes of our DFT code, at constant volume.", "known_error": "They weren't checked against measurements. They leave out anharmonicity, expansion, the glass transition and the configurational entropy.", "heat_capacity_j_per_g_k": {"100 K": 0.196, "150 K": 0.419, "200 K": 0.678, "250 K": 0.937, "300 K": 1.17, "400 K": 1.55, "500 K": 1.82, "600 K": 2.01}, "vibrational_entropy_at_300_k_j_per_k_and_mole_of_atoms": 6.67, "zero_point_energy_mev_per_atom": 157.0}, "vibrations": {"method": "Our sums over the same harmonic r²SCAN+rVV10 modes and Allen–Feldman diffusivities of our DFT code, with the cells pooled. A participation ratio is 1 where all atoms share a mode's energy equally.", "known_error": "They weren't checked against measurements. In four cells of various glasses, VASP's wavenumbers agreed within about 5 cm⁻¹ (root mean square). So small a cell describes the lowest band poorly, and overstates a localised mode's participation ratio.", "columns": ["per cent of the modes", "their mean diffusivity in mm²/s", "per cent of the conductivity at 300 K", "their mean participation ratio at Γ", "per cent of the infrared intensity at Γ, by the Born charges of cells 1, 2, 4 and 6"], "by_wavenumber_per_cm": {"0 to 200": [4.2, 1.296, 28.3, 0.31, 1.0], "200 to 400": [12.6, 0.576, 32.9, 0.37, 4.7], "400 to 600": [18.8, 0.337, 21.5, 0.39, 6.9], "600 to 800": [21.5, 0.249, 12.4, 0.39, 9.1], "800 to 1000": [21.3, 0.136, 4.2, 0.27, 11.0], "1000 to 1200": [9.4, 0.07, 0.5, 0.12, 17.7], "1200 to 1400": [4.0, 0.048, 0.1, 0.07, 23.6], "1400 to 1600": [1.1, 0.035, 0.0, 0.03, 13.4], "1600 to 1800": [0.1, 0.0, 0.0, 0.01, 0.0], "1800 to 2000": [0.1, 0.002, 0.0, 0.01, 1.1], "2000 to 2200": [0.4, 0.003, 0.0, 0.01, 2.3], "2200 to 2400": [0.2, 0.0, 0.0, 0.01, 0.0], "2400 to 2600": [1.4, 0.001, 0.0, 0.01, 3.1], "2600 to 2800": [3.4, 0.002, 0.0, 0.01, 3.1], "2800 to 3000": [0.1, 0.0, 0.0, 0.01, 0.0], "3200 to 3400": [0.6, 0.001, 0.0, 0.01, 1.8], "3400 to 3600": [0.8, 0.0, 0.0, 0.01, 1.2]}}, "dielectric_response": {"method": "Perturbation theory in r²SCAN+rVV10 by our DFT code, on a shifted 2×2×2 mesh, with the ions' part from the harmonic modes at Γ. One soft mode can dominate that part in a cell, so these are medians over cells 1, 2, 4 and 6.", "known_error": "These weren't checked against measurements, and defect levels in a quenched cell's gap can inflate them. In 16 cells the electronic constant was a median 7% above that of a method in VASP, and the static one 11%.", "electronic_dielectric_constant": 6.78, "static_dielectric_constant": 9.04, "mean_born_charges_e": {"B": 0.38, "H": -0.14, "N": -2.2}}, "notes_on_the_results": {"caution": ["Some or all of this glass's cells have partly unmixed, into domains about as wide as a cell. So the values can depend on the cell's size, and needn't be a uniform glass's."]}, "run_times": ["r²SCAN+rVV10 relaxation, perturbation theory with a field and Allen–Feldman sums in our DFT code, 6 runs (114 to 120 atoms): 430 to 570 s each on 16 vCPUs (AMD EPYC).", "r²SCAN+rVV10 relaxation, perturbation theory and Allen–Feldman sums in our DFT code, 2 runs (114 to 120 atoms): 327 to 429 s each on 16 vCPUs (AMD EPYC)."]}